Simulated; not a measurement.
{"formula": "Cs2Sb2OF10", "space_group": "P2/c", "property": "spin–orbit splittings at the band edges", "method": {"name": "r²SCAN with spin–orbit coupling", "program": "dft", "known_error": "In our tests on 11 semiconductors with no atom heavier than tellurium, r²SCAN's split-off energies were typically 5% under the measured ones (in Carrier and Wei, arXiv:cond-mat/0403409), while its gaps are usually too narrow, and its spin splittings have had only one test against measurement (Sakano et al., arXiv:1205.3005)."}, "notes": ["The bands, and so the gap, were made self-consistent with spin–orbit coupling, with no atom moved.", "The crystal has an inversion, which with time reversal keeps every level twofold, so no band's spins are split.", "Coordinates of k are in the reciprocal axes of the conventional cell.", "The remaining notes are on the crystal's structure and ground state.", "The gap of a halide in r²SCAN is typically 25 to 35% too narrow, by our tests."], "values": {"r²SCAN_gap_without_the_coupling_eV": 5.1, "r²SCAN_gap_with_the_coupling_eV": 5.1, "valence_top_at": "zone-boundary point k = (0, 0.5, 0)", "conduction_bottom_at": "Γ", "valence_spin_splitting_meV": 0, "valence_spin_splitting_coefficient_α_eV_Å": 0, "conduction_spin_splitting_meV": 0, "conduction_spin_splitting_coefficient_α_eV_Å": 0}, "structure": {"cell": {"a": 7.474, "b": 5.232, "c": 13.978, "beta": 100.27}, "sites": [["Cs", "4g", 0.2624, 0.1041, 0.0908], ["Sb", "4g", 0.2075, 0.4861, 0.8327], ["O", "2e", 0, 0.3649, 0.25], ["F", "4g", 0.082, 0.1849, 0.8595], ["F", "4g", 0.142, 0.3638, 0.4467], ["F", "4g", 0.2909, 0.3417, 0.7237], ["F", "4g", 0.3467, 0.2161, 0.3177], ["F", "4g", 0.4171, 0.3475, 0.9141]], "relaxed_in": "r²SCAN", "starting_structure": "a calculated one from the Materials Project"}, "ground_state": {"method": "r²SCAN", "program": "dft", "energy_above_hull_meV_per_atom": 0, "magnetic_order": "none"}, "notes_on_the_results": {"notes": ["Without the coupling, neither edge is a threefold level that lies clear of the other bands, so no split-off energy is given."]}, "run_times": {"this_property": ["r²SCAN+SOC single point with band energies (30 atoms, 18 k-points, with a search for the band edges over many further k-points): 30 s on 16 vCPUs (AMD EPYC)."]}}